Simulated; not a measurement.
{"material": "amorphous Si₅₅Al₃₁Zr₉B₅ oxynitride with 46% N", "family": "silicate glasses and oxynitrides", "design": {"base": "Si", "second": "Al", "second_percent": 31, "third": "Zr", "third_percent": 9, "fourth": "B", "fourth_percent": 5, "nitrogen": 46}, "nominal_atomic_percent": {"Al": 12.5, "B": 2.02, "N": 27.45, "O": 32.22, "Si": 22.18, "Zr": 3.63}, "method": "One cell of this glass, which learned potentials quenched from the melt and DFT then relaxed. One cell's values scatter about the glass's. Springs kept the hot anions from pairing. So fast a quench leaves more disorder than a real glass has, and the composition may really crystallise or unmix. VASP then calculated the cells in r²SCAN+rVV10 at one k-point, without spin. A cell counts as relaxed if no force is over 0.15 eV/Å. A learned potential proposes how the ions follow a strain or a field, and directions in which it slides are pinned. That can leave one cell's modulus a fifth too high. The moduli are Voigt's averages, an upper bound. Neighbours are counted within 1.32 times the cation's usual distance to its three nearest anions, and their means are over the cations. The mean bond length averages each kind of bond's median. The formation energy is from the elements' crystals and molecules, whose runs had their own cutoff and k-meshes, with no correction. The electrons' responses are plain r²SCAN's. The spectrum is of independent electrons on a finer mesh, with the empty bands raised by HSE06's shift. Tauc's line is fitted where α is 30,000 to 200,000 per cm, and no gap is given where it ends well below the cells' lowest transitions. The index is at 633 nm, from ε∞ in a finite field, with that spectrum's dispersion.", "check_against_measurements": {"summary": "Against measurements on dense films and bulk glasses of oxides and oxynitrides, this method's mean error, and its root-mean-square error in a change, were: density 1% low and 5% (45 cases); Young's modulus 18% low and 21% (29 cases); index 1% high and 3% (34 cases); dielectric constant κ 3% low and 37% (76 cases); Tauc gap 13% low and 23% (31 cases, and 1 with no value). Over amorphous materials of all sorts, they were 1% high and 2% for 50 bond lengths, and 1% high and 13% for 53 coordination numbers. No formation energy or thermal conductivity was compared.", "properties": {"density": {"bar": "met", "least_change_taken_as_resolved": "12%"}, "Young's modulus": {"bar": "missed, with an error in a change of 21% (23% among films), against a bar of 11% and 64% for predicting no change", "least_change_taken_as_resolved": "26%"}, "refractive index": {"bar": "missed, with an error in a change of 4.1% among films, against a bar of 3.5% and 19% for predicting no change", "least_change_taken_as_resolved": "7%"}, "dielectric constant κ": {"bar": "missed, with an error in a change of 37% (45% among films), against a bar of 15% and 90% for predicting no change", "least_change_taken_as_resolved": "45%"}, "Tauc gap": {"bar": "missed, with an error in a change of 23%, against a bar of 9% and 39% for predicting no change", "least_change_taken_as_resolved": "26%"}, "mean bond length": {"bar": "missed, with an error in a change of 2.7% among films, against a bar of 2% and 22% for predicting no change", "least_change_taken_as_resolved": "4%"}, "mean coordination number": {"bar": "missed, with an error in a change of 13% (15% among films), against a bar of 10% and 69% for predicting no change", "least_change_taken_as_resolved": "17%"}}}, "caution": "Some of these results are doubtful; see the notes after them.", "atoms_in_the_cell": {"Al": 12, "B": 2, "N": 28, "O": 33, "Si": 23, "Zr": 4}, "density_g_per_cm3": 3.05, "youngs_modulus_gpa": 130.543, "mean_coordination": 4.171, "mean_bond_length_angstrom": 1.783, "formation_energy_ev_per_atom": -2.111, "bulk_modulus_gpa": 86.447, "shear_modulus_gpa": 52.287, "failures": [], "structure_from_the_learned_potential": {"cubic_cell_side_angstrom": 10.74, "positions_angstrom": {"Al": [[6.922, 6.701, 3.982], [8.296, 1.826, 3.431], [6.061, 8.066, 0.99], [0.37, 5.545, 8.983], [8.619, 0.051, 5.451], [6.397, 3.831, 4.901], [5.763, 1.186, 8.981], [2.909, 3.856, 2.34], [1.193, 3.745, 7.249], [4.124, 8.388, 8.182], [6.443, 3.484, 7.34], [5.2, 1.528, 4.506]], "B": [[7.615, 7.844, 9.55], [2.082, 6.106, 6.556]], "N": [[4.753, 6.711, 7.895], [1.132, 5.588, 7.276], [1.04, 1.99, 4.046], [5.31, 5.776, 10.613], [8.695, 7.036, 4.188], [3.023, 6.646, 5.725], [7.285, 9.735, 6.166], [9.281, 8.782, 1.679], [1.484, 8.583, 0.914], [3.324, 0.966, 5.45], [0.204, 0.265, 1.611], [10.292, 2.794, 7.256], [8.627, 10.734, 3.579], [9.498, 4.634, 9.034], [4.226, 7.811, 1.087], [2.556, 3.13, 6.298], [1.18, 3.735, 9.204], [2.064, 9.313, 4.756], [5.112, 10.209, 4.431], [10.09, 4.286, 4.613], [9.611, 2.581, 2.348], [6.432, 9.643, 1.942], [1.904, 1.207, 8.199], [7.146, 6.952, 2.049], [8.429, 8.56, 8.601], [4.362, 9.326, 6.65], [5.733, 7.452, 5.173], [0.269, 7.24, 9.563]], "O": [[7.809, 3.995, 6.171], [0.611, 6.849, 4.658], [6.882, 2.391, 8.573], [8.821, 0.332, 7.625], [2.486, 6.227, 10.567], [2.767, 8.512, 9.196], [10.419, 10.673, 5.595], [0.189, 9.122, 7.644], [8.342, 0.618, 1.028], [6.514, 5.002, 3.64], [6.335, 10.36, 8.614], [3.165, 2.654, 0.993], [2.602, 7.38, 3.069], [4.328, 1.712, 8.041], [5.407, 4.9, 6.093], [1.24, 4.164, 2.572], [4.155, 4.14, 8.91], [3.487, 9.872, 2.371], [5.747, 3.068, 1.336], [10.042, 6.119, 2.379], [4.73, 1.214, 10.461], [10.371, 9.75, 10.041], [3.926, 5.186, 1.929], [3.615, 3.013, 3.763], [8.132, 6.66, 10.001], [6.663, 2.364, 3.757], [8.831, 1.925, 5.173], [5.681, 2.498, 5.933], [10.004, 2.018, 10.223], [6.458, 8.292, 10.055], [7.792, 4.339, 0.304], [6.717, 4.944, 8.555], [4.833, 1.084, 2.534]], "Si": [[4.682, 1.951, 1.148], [10.056, 6.016, 4.077], [10.257, 3.141, 9.053], [3.498, 10.005, 5.337], [9.295, 3.319, 5.905], [2.507, 2.384, 4.791], [2.048, 7.596, 4.558], [10.731, 9.47, 0.886], [4.789, 6.413, 6.183], [5.815, 9.105, 5.647], [5.061, 10.195, 2.712], [8.112, 10.079, 2.085], [1.779, 7.696, 10.19], [8.04, 5.094, 9.659], [5.155, 5.453, 8.984], [2.901, 8.448, 1.876], [3.073, 1.642, 7.037], [0.097, 3.296, 3.309], [7.666, 9.917, 7.832], [8.821, 7.261, 2.407], [10.13, 8.535, 8.916], [9.788, 1.447, 1.045], [3.903, 6.224, 0.665]], "Zr": [[0.47, 0.038, 3.734], [6.375, 4.919, 1.505], [0.112, 0.333, 7.535], [2.958, 2.654, 9.548]]}}, "structure_relaxed_by_dft": {"cubic_cell_side_angstrom": 10.742, "positions_angstrom": {"Al": [[6.923, 6.698, 3.974], [8.302, 1.826, 3.428], [6.061, 8.083, 0.991], [0.381, 5.543, 9.0], [8.638, 0.071, 5.484], [6.392, 3.823, 4.905], [5.758, 1.181, 8.993], [2.912, 3.864, 2.346], [1.189, 3.745, 7.252], [4.138, 8.397, 8.193], [6.438, 3.476, 7.344], [5.195, 1.519, 4.515]], "B": [[7.606, 7.855, 9.545], [2.08, 6.098, 6.562]], "N": [[4.76, 6.717, 7.891], [1.124, 5.589, 7.282], [1.043, 1.99, 4.037], [5.302, 5.752, 10.606], [8.696, 7.035, 4.176], [3.022, 6.639, 5.725], [7.292, 9.724, 6.155], [9.285, 8.786, 1.676], [1.489, 8.594, 0.916], [3.323, 0.966, 5.44], [0.206, 0.278, 1.608], [10.292, 2.786, 7.264], [8.672, 10.734, 3.592], [9.5, 4.639, 9.04], [4.234, 7.803, 1.095], [2.551, 3.128, 6.305], [1.176, 3.738, 9.204], [2.05, 9.314, 4.746], [5.114, 10.199, 4.43], [10.094, 4.286, 4.616], [9.611, 2.592, 2.347], [6.443, 9.656, 1.949], [1.898, 1.221, 8.198], [7.143, 6.959, 2.042], [8.427, 8.586, 8.614], [4.359, 9.326, 6.647], [5.734, 7.444, 5.171], [0.268, 7.245, 9.567]], "O": [[7.809, 3.984, 6.18], [0.614, 6.841, 4.641], [6.879, 2.391, 8.59], [8.801, 0.35, 7.592], [2.482, 6.228, 10.576], [2.784, 8.519, 9.215], [10.443, 10.699, 5.615], [0.186, 9.129, 7.637], [8.341, 0.629, 1.048], [6.52, 4.997, 3.645], [6.325, 10.359, 8.604], [3.171, 2.658, 1.003], [2.613, 7.383, 3.07], [4.32, 1.696, 8.059], [5.407, 4.887, 6.099], [1.244, 4.174, 2.58], [4.143, 4.14, 8.879], [3.499, 9.879, 2.353], [5.762, 3.062, 1.332], [10.044, 6.118, 2.366], [4.742, 1.196, 10.48], [10.389, 9.757, 10.036], [3.941, 5.184, 1.931], [3.619, 3.031, 3.768], [8.124, 6.664, 9.981], [6.668, 2.355, 3.771], [8.849, 1.929, 5.165], [5.682, 2.484, 5.946], [10.002, 2.01, 10.221], [6.437, 8.288, 10.05], [7.787, 4.347, 0.302], [6.714, 4.938, 8.547], [4.826, 1.093, 2.551]], "Si": [[4.689, 1.95, 1.156], [10.055, 6.013, 4.073], [10.257, 3.148, 9.06], [3.493, 10.0, 5.331], [9.301, 3.319, 5.915], [2.507, 2.394, 4.792], [2.049, 7.593, 4.56], [10.738, 9.481, 0.886], [4.791, 6.407, 6.181], [5.814, 9.098, 5.648], [5.067, 10.201, 2.713], [8.123, 10.084, 2.101], [1.778, 7.703, 10.194], [8.035, 5.096, 9.649], [5.148, 5.452, 8.975], [2.909, 8.45, 1.875], [3.075, 1.639, 7.035], [0.098, 3.3, 3.311], [7.659, 9.926, 7.82], [8.82, 7.259, 2.398], [10.132, 8.537, 8.911], [9.79, 1.456, 1.049], [3.907, 6.22, 0.663]], "Zr": [[0.455, 0.046, 3.744], [6.375, 4.92, 1.508], [0.109, 0.347, 7.563], [2.952, 2.657, 9.555]]}}, "notes_on_the_results": {"known_limit": "Over the 6 cells of amorphous Si₅₅Al₃₁Zr₉B₅ oxynitride with 46% N, 2 of the 12 B atoms have only two neighbours. The learned potential's fast quench often leaves such atoms, so boron's coordination here, and the properties that depend on it, needn't be a real glass's."}, "run_times": ["melt and quench on the learned potential PET-MAD-S 1.6 (with VASP's single points, to correct its pressure), 6 runs (99 to 104 atoms): 5,063 to 6,359 s each on 4 vCPUs (AMD EPYC).", "r²SCAN+rVV10 relaxation in VASP, 6 runs (99 to 104 atoms): 227 to 401 s each on 16 vCPUs (AMD EPYC, Intel Xeon).", "r²SCAN response to a field in VASP, 4 runs (99 to 104 atoms): 721 to 1,090 s each on 16 vCPUs (AMD EPYC, Intel Xeon).", "r²SCAN+rVV10 force constants in VASP, 4 runs (99 to 104 atoms): 433 to 646 s each on 16 vCPUs (AMD EPYC).", "r²SCAN+rVV10 elastic constants in VASP, 6 runs (99 to 104 atoms): 557 to 1,049 s each on 16 vCPUs (AMD EPYC, Intel Xeon).", "HSE06 levels in VASP, 4 runs (99 to 104 atoms): 99 to 155 s each on 16 vCPUs (AMD EPYC, Intel Xeon).", "r²SCAN optical spectrum in VASP, 4 runs (99 to 104 atoms): 427 to 530 s each on 16 vCPUs (AMD EPYC, Intel Xeon)."]}